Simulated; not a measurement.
{"title": "Ge₂H₆(g) → Ge₂H₅* + H*, at neighbouring atoms of two dimers in one row (bare Ge and bare Sn) on Ge(001)-2×1", "sort": "dissociative adsorption", "process": "epitaxy on Ge from the vapour, or its doping, pretreatment or contamination", "equation": "Ge₂H₆(g) → Ge₂H₅* + H*", "surface": "Ge(001)-2×1: rows of dimers, eight to a cell. It is clean. The site is neighbouring atoms of two dimers in one row (Ge and Sn), which are bare. In the equation, * marks a group on the surface.", "molecules": ["digermane"], "series": [{"series": "dissociative adsorption, as the site's atoms change (reaction: Ge₂H₆(g) → Ge₂H₅* + H*; crystal: Ge; face: (001)-2×1; cover of the other sites: none; site: neighbouring atoms of two dimers in one row)", "what_changes": "the site's atoms", "here": "at neighbouring atoms of two dimers in one row (bare Ge and bare Sn)"}, {"series": "dissociative adsorption, as the reaction changes (crystal: Ge; face: (001)-2×1; cover of the other sites: none; at neighbouring atoms of two dimers in one row (bare Ge and bare Sn))", "what_changes": "the reaction", "here": "Ge₂H₆(g) → Ge₂H₅* + H*"}, {"series": "dissociative adsorption, as the site changes (reaction: Ge₂H₆(g) → Ge₂H₅* + H*; crystal: Ge; face: (001)-2×1; cover of the other sites: none; site's atoms: Ge and Sn)", "what_changes": "the site", "here": "at neighbouring atoms of two dimers in one row (bare Ge and bare Sn)"}], "method": {"slab": "The slab has 7 atomic layers, and was built at the bulk's r²SCAN+rVV10 lattice constants. Its lowest two layers are held, as is the underside's ending of H. The top's reconstruction and cover were chosen, and weren't tested against others. For this record DFT relaxed all but the 64 held atoms of the slab's 144 (SnGe₁₁₁H₃₂), in a periodic cell of 16.00 by 16.00 Å at 90° (2.56 nm²) that is 27.5 Å high.", "dft": "Plane-wave PAW DFT in our DFT code, with a cutoff of 510 eV (around which the plane waves fade out), the single k-point (0.25, 0.25), Gaussian smearing of 0.02 eV and a dipole correction. Each gas is one molecule in a box, at the same cutoff. Structures were converged on r²SCAN+rVV10's own forces, to 0.03 eV/Å unless a doubt says otherwise, by our optimiser, in which a learned potential only chooses the next point. Each energy is then a single point with a search for lower electronic states, magnetic ones included. The values in HSE06-D3(BJ), rev-vdW-DF2 and RPBE are such single points on r²SCAN+rVV10's structures, and not those methods' own minima or saddles. RPBE has no dispersion term, so can put a state that dispersion binds, as it does a large adsorbed molecule, far too high.", "search": "Paths were searched with the potential PET-MAD (PET-MAD-S 1.6, learned from r²SCAN without spin), with D3(BJ) added. From 2 choices of reacting atoms it relaxed 112 poses with the bonds half made, tried to climb from 17 of them to saddles, and drove the bonds from 10 other starts, and found 12 paths, repeats included. The choices were of these sorts: Ge₂H₅ goes to the Ge atom and H to the Sn atom; Ge₂H₅ goes to the Sn atom and H to the Ge atom. 3 of the lowest paths were then tried in DFT. The record gives one that runs downhill from the gas if there is one, and otherwise the lowest, preferring those without side reactions. Each saddle has a negative curvature in DFT, and was followed down on both sides. A lower path, or another reaction altogether, may exist. Any barrier between the gas and the path's start wasn't searched for in DFT.", "zero_point_terms": "They are harmonic, from the vibrations of 15 atoms at and around the reacting bonds, with all the others held. Each is for r²SCAN+rVV10's own states, and needn't suit a method whose value is between others.", "warnings": "The optimiser's points go through the program's interface for dynamics, which can warn of a trajectory's energy whenever the search jumps to an unrelated structure. A real change of electronic state at a given structure shows against its single point, and is then listed as a doubt."}, "known_errors": ["This sort of step missed our check against measurements. Against 3 measured activation energies of hydrides' and HCl's sticking on Si(001) and Ge(001), with zero-point terms added and the lowest of our mechanisms for each, r²SCAN+rVV10 was off by 0.33 eV on average (98% of their mean size), and too low in each. On the same structures the error was 0.26 eV (77%) in HSE06-D3(BJ), 0.21 eV (62%) in rev-vdW-DF2, 0.19 eV (57%) in RPBE. An apparent activation energy of sticking is only a rough measure of the saddle's energy from the gas.", "In 94 random steps of this kind, a second search with two to four times the tries found a path more than 0.1 eV lower, or one with no barrier, in 6, where barriers averaged 1.0 eV. Six slower ones hadn't ended, and neither search can find a mechanism that wasn't among its routes.", "On our structures, mostly of non-metals, VASP's single points repeated 133 of r²SCAN+rVV10's barriers to 0.008 eV on average (1% of their mean size), and 159 reaction energies to 0.012 eV (1%). A finer k-mesh moved such values by under 0.01 eV on average (under 1%), and by 0.17 eV at most.", "Energies are electronic ones, extrapolated to no smearing, with no zero-point, thermal or entropy terms and no spin–orbit coupling. They hold for this slab and coverage, and the slab's size wasn't varied for this case."], "doubts": ["Some of these results are doubtful; see the notes after them."], "reacting_bonds": {"site_and_mechanism": "Ge₂H₅ goes to the Sn atom and H to the Ge atom", "bonds_to_form": ["Ge146–Sn15", "H147–Ge11"], "bonds_to_break": ["Ge146–H147"]}, "outcome": "One saddle was found on the path.", "values": [{"quantity": "barrier", "definition": "The energy of the saddle less that of the path's start.", "eV": {"r²SCAN+rVV10": 0.63, "HSE06-D3(BJ)": 0.75, "rev-vdW-DF2": 0.58, "RPBE": 0.58}, "agreement": "The slab's 3 methods with dispersion span 0.17 eV, or 27% of r²SCAN+rVV10's value.", "zero_point_term_to_add_eV": {"r²SCAN+rVV10": -0.1}}, {"quantity": "saddle's energy from the gas", "definition": "The energy of the saddle less that of the reactants apart. It's negative where the saddle lies below the gas's level.", "eV": {"r²SCAN+rVV10": 0.04, "HSE06-D3(BJ)": -0.02, "rev-vdW-DF2": 0.09, "RPBE": 0.79}, "agreement": "The slab's 3 methods with dispersion lie on both sides of zero, and span 0.11 eV. RPBE, without dispersion, has the same sign as r²SCAN+rVV10.", "zero_point_term_to_add_eV": {"r²SCAN+rVV10": -0.1}}, {"quantity": "reverse barrier", "definition": "The energy of the saddle less that of the path's end.", "eV": {"r²SCAN+rVV10": 1.48, "HSE06-D3(BJ)": 1.55, "rev-vdW-DF2": 1.19, "RPBE": 1.22}, "agreement": "The slab's 3 methods with dispersion span 0.36 eV, or 24% of r²SCAN+rVV10's value.", "zero_point_term_to_add_eV": {"r²SCAN+rVV10": -0.09}}, {"quantity": "largest rise", "definition": "Each method's own largest rise from one state to a later one, between the reactants and the products, among the states that it calculated. In r²SCAN+rVV10 it's from the path's start to the saddle.", "eV": {"r²SCAN+rVV10": 0.63, "HSE06-D3(BJ)": 0.75, "rev-vdW-DF2": 0.58, "RPBE": 0.79}, "agreement": "The slab's 3 methods with dispersion span 0.17 eV, or 27% of r²SCAN+rVV10's value.", "zero_point_term_to_add_eV": {"r²SCAN+rVV10": -0.1}}, {"quantity": "adsorption energy", "definition": "The energy of the path's start less that of the reactants apart. It's negative where the gas binds, before it reacts. Only places near the reacting sites were searched.", "eV": {"r²SCAN+rVV10": -0.59, "HSE06-D3(BJ)": -0.78, "rev-vdW-DF2": -0.49, "RPBE": 0.21}, "agreement": "The slab's 3 methods with dispersion agree on the sign, and span 0.29 eV, or 49% of r²SCAN+rVV10's value. RPBE, without dispersion, has the opposite sign to r²SCAN+rVV10.", "zero_point_term_to_add_eV": {"r²SCAN+rVV10": 0.01}}, {"quantity": "reaction energy", "definition": "The energy of the path's end less that of the reactants apart. It's negative where the step releases energy. The product is the minimum in which this path ends, and may not be the lowest.", "eV": {"r²SCAN+rVV10": -1.44, "HSE06-D3(BJ)": -1.57, "rev-vdW-DF2": -1.1, "RPBE": -0.43}, "agreement": "The slab's 3 methods with dispersion agree on the sign, and span 0.47 eV, or 33% of r²SCAN+rVV10's value. RPBE, without dispersion, has the same sign as r²SCAN+rVV10.", "zero_point_term_to_add_eV": {"r²SCAN+rVV10": -0.01}}, {"quantity": "reaction energy to the lowest product found", "definition": "The same equation's energy, to the lowest product of a separate search over sites and conformers, which a learned potential proposed and DFT relaxed. No path to that product was calculated. This case's series take this value. Its route or site, before it relaxed: Ge₂H₅ goes to the Sn atom and H to the Ge atom. In it Ge11 is bonded to H147, Ge27, Ge23 and Ge12; Sn15 is bonded to Ge31, Ge146, Ge27 and Ge16; Ge146 is bonded to H148, H149, Ge145 and Sn15; H147 is bonded to Ge11.", "eV": {"r²SCAN+rVV10": -1.49, "HSE06-D3(BJ)": -1.6, "rev-vdW-DF2": -1.15, "RPBE": -0.47}, "agreement": "The slab's 3 methods with dispersion agree on the sign, and span 0.45 eV, or 30% of r²SCAN+rVV10's value. RPBE, without dispersion, has the same sign as r²SCAN+rVV10."}], "rate_constants": {"about": "log₁₀ of rates in s⁻¹ over one saddle at one site, by harmonic transition-state theory. Each takes its method's energies, and r²SCAN+rVV10's quantum vibrations of the atoms that the zero-point terms cover, with those under 50 cm⁻¹ raised to that. The spread is that of the methods with dispersion. It isn't the whole error, since tunnelling, other paths, anharmonic motion and the other atoms' entropy are left out. None is given where a barrier is too low for the theory, or from a molecule that the method binds by under 3kT. They haven't been checked against measurements, and aren't rates of growth or etching.", "tables": [{"of": "From the gas over the saddle. It's for a free site and an ideal gas at 1 Torr, and holds while adsorbed molecules mostly desorb again. None is given where they would mostly fill the site.", "rates": [{"celsius": 300, "log10_per_second": {"r²SCAN+rVV10": 1.1, "HSE06-D3(BJ)": 1.7, "rev-vdW-DF2": 0.7, "RPBE": -5.4}, "spread_in_decades": 1.0}, {"celsius": 400, "log10_per_second": {"r²SCAN+rVV10": 1.2, "HSE06-D3(BJ)": 1.7, "rev-vdW-DF2": 0.9, "RPBE": -4.4}, "spread_in_decades": 0.8}, {"celsius": 500, "log10_per_second": {"r²SCAN+rVV10": 1.3, "HSE06-D3(BJ)": 1.7, "rev-vdW-DF2": 1.0, "RPBE": -3.6}, "spread_in_decades": 0.7}]}, {"of": "From the path's start over the saddle. The molecule can desorb instead, so this doesn't rank gases by how readily they react.", "rates": [{"celsius": 300, "log10_per_second": {"r²SCAN+rVV10": 7.5, "HSE06-D3(BJ)": 6.4, "rev-vdW-DF2": 8.0, "RPBE": null}, "spread_in_decades": 1.6}, {"celsius": 400, "log10_per_second": {"r²SCAN+rVV10": 8.2, "HSE06-D3(BJ)": 7.3, "rev-vdW-DF2": 8.6, "RPBE": null}, "spread_in_decades": 1.3}, {"celsius": 500, "log10_per_second": {"r²SCAN+rVV10": 8.7, "HSE06-D3(BJ)": 7.9, "rev-vdW-DF2": 9.1, "RPBE": null}, "spread_in_decades": 1.2}]}, {"of": "Backwards from the path's end over the saddle.", "rates": [{"celsius": 300, "log10_per_second": {"r²SCAN+rVV10": 0.6, "HSE06-D3(BJ)": 0.0, "rev-vdW-DF2": 3.2, "RPBE": 2.9}, "spread_in_decades": 3.2}, {"celsius": 400, "log10_per_second": {"r²SCAN+rVV10": 2.5, "HSE06-D3(BJ)": 2.0, "rev-vdW-DF2": 4.7, "RPBE": 4.4}, "spread_in_decades": 2.7}, {"celsius": 500, "log10_per_second": {"r²SCAN+rVV10": 3.9, "HSE06-D3(BJ)": 3.4, "rev-vdW-DF2": 5.8, "RPBE": 5.6}, "spread_in_decades": 2.4}]}]}, "notes": ["HSE06-D3(BJ)'s values are less sure, since the program warned of the saddle and the path's end (dispersion reference change)."], "states": {"about": "All of these are r²SCAN+rVV10's, unless a key names another method. An atom's number is its place in the cell, and a bonded neighbour is any atom within about 1.3 times the sum of the covalent radii, which at a saddle can be a mere contact. Energies count from the surface before the step, with any arriving gas far away. An imaginary wavenumber is from DFT's curvature along a direction that the optimiser's model gave, so its size is a lower limit. Stiff vibrations are the harmonic ones above 1300 cm⁻¹, of the atoms around the reacting bonds alone. Bader's charges are left out where their basins were doubtful, and on a slab with covalent bonds between like atoms, where their signs can mislead. Löwdin's are on another scale, and are too positive by the electrons that their orbitals miss, as their mean shows. A slab's gap and edges are those of the whole thin slab at its k-points, surface states and underside included, so they aren't the material's own. Those points omit Γ, so they can overstate even the slab's gap, and serve only to compare states. Where a molecule has no bound empty level, its LUMO is a state of its box. The dipole is the whole cell's, and is positive where its positive end is on top.", "in_order": [{"state": "the surface before the step", "is": "a minimum", "bonded_neighbours_Å": {"Ge11": "Ge23 2.43, Ge27 2.43, Ge12 2.53", "Sn15": "Ge31 2.72, Ge27 2.72, Ge16 2.75"}, "loewdin_charges_e": {"Ge11": 0.2, "Sn15": 0.09, "mean of all atoms": 0.03}, "gap_eV": {"r²SCAN+rVV10": 0.73, "HSE06-D3(BJ)": 1.08}, "band_edges_from_the_vacuum_eV": {"r²SCAN+rVV10": {"highest_filled": -5.12, "lowest_empty": -4.38}, "HSE06-D3(BJ)": {"highest_filled": -5.21, "lowest_empty": -4.13}}, "dipole_e_Å": -0.07}, {"state": "the arriving gas", "is": "a molecule of Ge₂H₆", "lengths_Å": {"Ge146–H147": 1.52}, "stiff_vibrations_per_cm": [2136, 2141, 2145, 2146, 2155, 2156], "bonded_neighbours_Å": {"Ge146": "H148 1.52, H149 1.52, H147 1.52, Ge145 2.40", "H147": "Ge146 1.52"}, "loewdin_charges_e": {"Ge146": 0.28, "H147": -0.04, "mean of all atoms": 0.04}, "homo_lumo_gap_eV": {"r²SCAN+rVV10": 6.99, "HSE06-D3(BJ)": 7.16}}, {"state": "the path's start", "is": "a minimum", "energy_eV": -0.59, "lengths_Å": {"Ge146–Sn15": 4.91, "H147–Ge11": 1.92, "Ge146–H147": 1.59}, "stiff_vibrations_per_cm": [1758, 2129, 2131, 2149, 2154, 2159], "bonded_neighbours_Å": {"Ge11": "H147 1.92, Ge23 2.45, Ge27 2.45, Ge12 2.57", "Sn15": "Ge27 2.71, Ge31 2.72, Ge16 2.74", "Ge146": "H149 1.52, H148 1.53, H147 1.59, Ge145 2.41", "H147": "Ge146 1.59, Ge11 1.92"}, "loewdin_charges_e": {"Ge11": 0.18, "Sn15": 0.05, "Ge146": 0.36, "H147": -0.06, "mean of all atoms": 0.03}, "gap_eV": {"r²SCAN+rVV10": 0.74, "HSE06-D3(BJ)": 1.09}, "dipole_e_Å": 0.24}, {"state": "the saddle", "is": "a saddle", "energy_eV": 0.04, "lengths_Å": {"Ge146–Sn15": 3.15, "H147–Ge11": 1.8, "Ge146–H147": 1.78}, "angles_deg": {"H147–Ge146–Sn15": 72, "Ge146–H147–Ge11": 170}, "imaginary_wavenumber_per_cm": 190, "stiff_vibrations_per_cm": [1765, 2048, 2085, 2102, 2122], "bonded_neighbours_Å": {"Ge11": "H147 1.80, Ge27 2.43, Ge23 2.48, Ge12 2.61", "Sn15": "Ge27 2.62, Ge31 2.69, Ge16 2.72, Ge146 3.15", "Ge146": "H148 1.53, H149 1.54, H147 1.78, Ge145 2.46, Sn15 3.15", "H147": "Ge146 1.78, Ge11 1.80"}, "loewdin_charges_e": {"Ge11": 0.12, "Sn15": 0.12, "Ge146": 0.24, "H147": -0.06, "mean of all atoms": 0.03}, "gap_eV": {"r²SCAN+rVV10": 0.77, "HSE06-D3(BJ)": 1.1}, "dipole_e_Å": 0.11}, {"state": "the path's end", "is": "a minimum", "energy_eV": -1.44, "lengths_Å": {"Ge146–Sn15": 2.61, "H147–Ge11": 1.55, "Ge146–H147": 4.09}, "stiff_vibrations_per_cm": [1783, 2018, 2098, 2118, 2124, 2139], "bonded_neighbours_Å": {"Ge11": "H147 1.55, Ge27 2.44, Ge23 2.45, Ge12 2.58", "Sn15": "Ge146 2.61, Ge27 2.62, Ge31 2.62, Ge16 2.70", "Ge146": "H149 1.53, H148 1.53, Ge145 2.42, Sn15 2.61", "H147": "Ge11 1.55"}, "loewdin_charges_e": {"Ge11": 0.06, "Sn15": 0.25, "Ge146": 0.12, "H147": -0.03, "mean of all atoms": 0.03}, "gap_eV": {"r²SCAN+rVV10": 0.74, "HSE06-D3(BJ)": 1.06}, "dipole_e_Å": 0.14}]}, "structures": {"about": "Positions in Å of the reacting groups and the atoms that hold them, with the vacuum along +z. The slab is periodic in its plane, so two bonded atoms may be printed a cell apart. The minima and saddles are r²SCAN+rVV10's.", "the path's start": "Ge11 8.94 7.98 15.00; Ge12 11.39 8.00 15.77; Sn15 8.57 12.01 15.98; Ge16 11.11 12.00 14.96; Ge23 8.11 5.86 14.09; Ge27 8.07 10.09 14.12; Ge31 8.07 13.93 14.13; Ge145 5.80 9.72 18.17; Ge146 6.93 7.68 17.60; H147 8.25 8.07 16.79; H148 7.48 6.91 18.80; H149 6.16 6.74 16.68; H150 5.45 10.50 16.90; H151 4.53 9.37 18.93; H152 6.73 10.55 19.05", "the saddle": "Ge11 8.83 8.10 15.17; Ge12 11.36 8.05 15.80; Sn15 8.57 11.86 15.66; Ge16 11.19 11.98 14.94; Ge23 8.07 5.95 14.20; Ge27 8.10 10.01 13.86; Ge31 8.03 14.01 14.13; Ge145 5.37 11.66 17.80; Ge146 7.13 9.94 17.71; H147 8.04 8.94 16.55; H148 8.04 10.21 18.92; H149 6.32 8.67 18.02; H150 4.38 11.56 16.57; H151 4.47 11.53 19.03; H152 5.96 13.07 17.70", "the path's end": "Ge11 8.80 7.94 15.36; Ge12 11.35 7.99 15.79; Sn15 8.63 12.00 15.46; Ge16 11.29 11.99 14.98; Ge23 8.12 5.94 14.13; Ge27 8.05 9.87 14.06; Ge31 8.03 14.11 14.03; Ge145 5.17 12.56 17.73; Ge146 7.50 11.89 17.81; H147 8.07 7.99 16.72; H148 8.13 12.84 18.83; H149 7.58 10.47 18.37; H150 4.38 11.77 16.62; H151 4.42 12.28 19.03; H152 5.03 14.03 17.35"}, "notes_on_the_results": {"doubts": ["The program warned of the lowest product in HSE06-D3(BJ) (dispersion reference change)."]}, "run_times": ["relaxations with the learned potential PET-MAD and D3(BJ) (144 atoms): 47 s on 8 vCPUs (AMD EPYC).", "r²SCAN+rVV10 relaxation in our DFT code, with the learned potential PET-MAD choosing the steps, 14 runs (144 to 155 atoms): 130 to 2,196 s each on 16 vCPUs (AMD EPYC, Intel Xeon).", "r²SCAN+rVV10 single point in our DFT code, with a search for lower electronic states, 14 runs (144 to 152 atoms): 240 to 1,008 s each on 16 vCPUs (AMD EPYC, AMD EPYC 9755, Intel Xeon).", "search for the step's paths with the learned potential PET-MAD and D3(BJ) (152 atoms): 4,227 s on 16 vCPUs (AMD EPYC).", "r²SCAN+rVV10 relaxation of a molecule in our DFT code, with the learned potential PET-MAD choosing the steps (8 atoms): 21 s on 8 vCPUs (AMD EPYC).", "r²SCAN+rVV10 single point of a molecule in our DFT code, with a search for lower electronic states (8 atoms): 20 s on 8 vCPUs (AMD EPYC).", "r²SCAN+rVV10 search for saddles and their ends in our DFT code, with the learned potential PET-MAD choosing the steps (152 atoms): 5,570 s on 16 vCPUs (Intel Xeon).", "search for the lowest product with the learned potential PET-MAD and D3(BJ) (152 atoms): 325 s on 16 vCPUs (Intel Xeon).", "rev-vdW-DF2 single point in our DFT code, with a search for lower electronic states, 2 runs (144 to 152 atoms): 277 to 280 s each on 16 vCPUs (AMD EPYC, Intel Xeon).", "RPBE single point in our DFT code, with a search for lower electronic states, 2 runs (144 to 152 atoms): 239 to 247 s each on 16 vCPUs (AMD EPYC, Intel Xeon).", "HSE06-D3(BJ) single point in our DFT code, with a search for lower electronic states (152 atoms): 38 s on one H100.", "rev-vdW-DF2 single point of a molecule in our DFT code, with a search for lower electronic states (8 atoms): 14 s on 8 vCPUs (AMD EPYC).", "RPBE single point of a molecule in our DFT code, with a search for lower electronic states (8 atoms): 6 s on 8 vCPUs (AMD EPYC).", "HSE06-D3(BJ) single point of a molecule in our DFT code, with a search for lower electronic states (8 atoms): 18 s on 8 vCPUs (AMD EPYC).", "HSE06-D3(BJ) single point in our DFT code, with a search for lower electronic states (144 atoms): 33 s on one H200.", "rev-vdW-DF2 single points on 3 structures in our DFT code, with a search for lower electronic states (152 atoms): 1,121 s on 16 vCPUs (AMD EPYC 9755).", "RPBE single points on 3 structures in our DFT code, with a search for lower electronic states (152 atoms): 604 s on 16 vCPUs (AMD EPYC).", "HSE06-D3(BJ) single points on 3 structures in our DFT code, with a search for lower electronic states (152 atoms): 128 s on one H100.", "r²SCAN+rVV10 force constants by finite differences in our DFT code, 4 runs (144 to 152 atoms): 1,363 to 3,576 s each on 16 vCPUs (AMD EPYC, Intel Xeon).", "r²SCAN+rVV10 force constants by finite differences in our DFT code (8 atoms): 106 s on 8 vCPUs (AMD EPYC)."]}